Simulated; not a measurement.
{"formula": "Ti2TaB", "space_group": "Cmcm", "property": "plasma frequency and Fermi velocity", "method": {"name": "r²SCAN", "program": "The DFT code and BoltzTraP2 26.3.1", "known_error": "In our tests on 28 metals, its plasma frequencies missed the measured ones by 13% in the median and were mostly too high, most of all in the magnets Fe and FeSn, at 1.7 and 2.6 times the measured."}, "notes": ["BoltzTraP2 interpolated the bands from 306 irreducible k-points. The sums over the Fermi surface are at 300 K, without spin–orbit coupling. The plasma frequency is Drude's, unscreened. All electrons are taken to have one mean free path λ, which isn't calculated. Correlations that make electrons heavier are left out."], "structure": {"cell": {"a": 3.23, "b": 9.506, "c": 7.388}, "sites": [["Ti", "8f", 0, 0.1425, 0.0532], ["Ta", "4c", 0, 0.4265, 0.25], ["B", "4c", 0, 0.7395, 0.25]], "relaxed_in": "r²SCAN", "starting_structure": "a calculated one from the Alexandria database"}, "values": {"plasma_frequency_eV": 3.16, "rms_fermi_velocity_1e5_m_per_s": 2.55, "resistivity_times_mean_free_path_1e-16_ohm_m2": 13.4, "lowest_plasma_frequency_eV": 2.16, "highest_plasma_frequency_eV": 4.15, "resistivity_times_mean_free_path_along_best_axis_1e-16_ohm_m2": 8.34, "resistivity_times_mean_free_path_along_worst_axis_1e-16_ohm_m2": 27.3}, "ground_state": {"method": "r²SCAN", "program": "dft", "energy_above_hull_meV_per_atom": 90, "magnetic_order": "none"}, "notes_on_the_results": {"notes": ["The plasma frequency is 4.15 eV along a, 2.85 along c and 2.16 along b, with a root mean square of 3.16. On their own k-mesh, these sums have 0.84 states per eV and atom at the Fermi level.", "The resistivity times λ is 8.34 × 10⁻¹⁶ Ω m² along a, 14.7 along c and 27.3 along b, with a harmonic mean of 13.4."]}, "run_times": {"this_property": ["r²SCAN single point with band energies (8 atoms, 384 k-points, bands at 144 k-points): 22 s on 4 vCPUs (Intel Xeon).", "r²SCAN single point with band energies, 2 runs (8 atoms, 384 k-points): 7 s (bands at 320 k-points) and 14 s (bands at 306 k-points) on 16 vCPUs.", "BoltzTraP2, band interpolation and Boltzmann transport, 2 runs (8 atoms, 6 bands): 4 s (144 irreducible k-points) and 5 s (306 irreducible k-points) on 4 vCPUs (AMD EPYC).", "Together these used 7.7 vCPU-minutes."]}}